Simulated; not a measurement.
{"formula": "BaMgMo2O8", "space_group": "P-3m1", "property": "elastic stiffness", "method": {"name": "r²SCAN, from the stresses under strains of about 1% with the atoms relaxed, at 0 K", "program": "dft", "known_error": "In our tests of r²SCAN on semiconductors and insulators without moments, the bulk modulus was typically 6% from the measured one (167 crystals), and the shear modulus 4%, mostly too high (57)."}, "notes": ["The constants are the independent ones, in Voigt's notation, with x along a and y in the plane of a and b.", "The first three moduli are a polycrystal's, as Hill's means of Reuss's and Voigt's bounds, and they give the sound speeds and the Debye temperature. The hydrostatic bulk modulus is a single crystal's, in the limit of zero pressure. The minimum conductivity is Cahill's estimate of what vibrations alone would carry in the same solid fully disordered, at high temperature, and isn't the crystal's.", "An elastically stable crystal can still have unstable vibrations.", "The remaining notes are on the crystal's structure and ground state.", "In a wide-gap oxide of Ti, V, Nb, Ta, Mo or W, the gap in r²SCAN is typically 0 to 15% below the measured edge of absorption, by our tests."], "structure": {"cell": {"a": 5.715, "c": 7.141}, "sites": [["Ba", "1a", 0, 0, 0], ["Mg", "1b", 0, 0, 0.5], ["Mo", "2d", "1/3", "2/3", 0.247], ["O", "2d", "1/3", "2/3", 0.0018], ["O", "6i", 0.1626, 0.8374, 0.3199]], "relaxed_in": "r²SCAN", "starting_structure": "a calculated one from the Alexandria database"}, "values": {"bulk_modulus_GPa": 61.1, "shear_modulus_GPa": 24.4, "young_modulus_GPa": 64.7, "poisson_ratio": 0.32, "elastically_stable": true, "elastic_constants_GPa": {"C11": 110, "C12": 59.1, "C13": 36.5, "C33": 80.6, "C44": 22.7, "C14": 6.0}, "density_g_per_cm3": 3.96, "hydrostatic_bulk_modulus_GPa": 59.5, "bulk_modulus_bounds_GPa": [59.5, 62.7], "shear_modulus_bounds_GPa": [23.5, 25.3], "universal_anisotropy_index": 0.44, "bulk_over_shear_modulus": 2.5, "young_moduli_along_x_y_z_GPa": [70.3, 70.3, 64.8], "linear_compressibilities_along_x_y_z_per_TPa": [4.03, 4.03, 8.76], "longitudinal_sound_speed_km_per_s": 4.86, "transverse_sound_speed_km_per_s": 2.48, "mean_sound_speed_km_per_s": 2.78, "debye_temperature_K": 323, "minimum_lattice_thermal_conductivity_W_per_m_K": 0.83}, "ground_state": {"method": "r²SCAN", "program": "dft", "energy_above_hull_meV_per_atom": 19, "magnetic_order": "none"}, "run_times": {"this_property": ["r²SCAN relaxation in a fixed cell for the elastic constants, 4 runs (12 atoms, 100 k-points): from 11 s to 23 s (both of those: 5 steps) on 16 vCPUs (AMD EPYC), summing to 66 s.", "r²SCAN relaxation in a fixed cell for the elastic constants (12 atoms, 100 k-points, 1 step): 12 s on 4 vCPUs (AMD EPYC).", "Together these used 18 vCPU-minutes."]}}